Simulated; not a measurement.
{"material": "amorphous Y₀.₆Er₀.₄O₁.₅ on SiGe", "family": "amorphous insulators on silicon, germanium and other cubic channels", "design": {"channel": "SiGe", "host": "Y", "guest": "Er", "share": 0.4, "nitrogen": 0}, "what": "one cell of amorphous Y₀.₆Er₀.₄O₁.₅", "formula": "Er16Y24O60", "method": "Quenched from the melt with the learned potential PET-MAD, which also gave the vibrations, and relaxed with its cell in r²SCAN (our DFT code). The gap with vibrations is from one snapshot, so its difference from the gap at rest is noisy. A gap is at Γ. It passes over one filled level for every 20 anions, and up to as many empty ones that are spread over fewer than ten atoms. The optical permittivity is from r²SCAN in VASP.", "check_against_measurements": {"summary": "This method failed its check, against internal photoemission from one group on 12 channels and photoemission from seven groups on silicon. Between channels, a change in the insulator's conduction edge over the channel's valence edge was 0.68 eV off (root mean square), where 0.5 was allowed and predicting no change gives 0.70. A change of insulator was 0.69 eV off for electrons, against 0.64, and 0.87 for holes, against 0.92. Without silica, both were about twice as far off as predicting no change. Against internal photoemission, the conduction edges of insulators other than silica lay 0.5 eV too low on silicon, on average, and 0.5 eV too high on germanium. Barriers for holes were 0.7 eV too high on average, and Al₂O₃'s and HfO₂'s on silicon 0.9 to 2.3 eV too high. Nine of the alloy channels weren't compared, SiGe among them. The channel's gap, which the barrier for electrons subtracts, is unchecked, as are the density, the permittivity and the bonds.", "properties": {}}, "known_limit": "Where our DFT code holds a lanthanide's 4f shell in the core, it uses pslibrary's PAW files with an added f projector. That projector was set by agreement with VASP, so a repeat in VASP isn't wholly independent.", "caveats": ["The learned potential treated Er as Y. DFT has Er with its 4f shell in the core, so the edges leave out any 4f levels.", "By our own rule, a cell is partly crystallised if its cations' strongest Bragg peak is over half a perfect crystal's. Glassy ones have 0.15 to 0.4 of it, and some lie between.", "The hybrid's gaps of these glasses can miss those of real films by about 2 eV either way. Silica's is 9.9 eV against a measured 8.9 (Afanas'ev and Stesmans, 2000)."], "quench_ps": 13.8, "partly_crystallised": true, "density_g_cm3": 6.558, "optical_permittivity_zz": 3.791, "gap_ev": {"r2scan": 3.99, "hse06": 4.976, "dielectric_dependent_pbe0": 5.832, "dielectric_dependent_pbe0_with_vibrations": 5.515}, "cations": {"Er": {"anions_around": 6.188, "median_bond_angstrom": 2.257}, "Y": {"anions_around": 6.333, "median_bond_angstrom": 2.293}}, "largest_force_left_ev_angstrom": 0.039, "structure_from_learned_potential": {"lattice_angstrom": [[11.537, 0.0, 0.0], [0.0, 11.537, 0.0], [0.0, 0.0, 11.537]], "sites_fractional": [["O", 0.9366, 0.7116, 0.1421], ["Y", 0.7785, 0.3279, 0.1296], ["O", 0.4302, 0.1523, 0.5448], ["O", 0.6493, 0.3849, 0.2539], ["Y", 0.0435, 0.2338, 0.1983], ["Y", 0.5645, 0.9728, 0.3364], ["O", 0.9115, 0.9877, 0.7614], ["Y", 0.484, 0.5743, 0.4873], ["O", 0.925, 0.0956, 0.5417], ["O", 0.1318, 0.6237, 0.3803], ["Er", 0.3142, 0.0924, 0.6784], ["O", 0.1436, 0.4892, 0.8566], ["Y", 0.5426, 0.0771, 0.9133], ["O", 0.3589, 0.7259, 0.474], ["O", 0.6881, 0.0059, 0.471], ["Er", 0.2779, 0.6065, 0.9544], ["Er", 0.5389, 0.8085, 0.761], ["Y", 0.2865, 0.4335, 0.2143], ["O", 0.3669, 0.7203, 0.8069], ["Er", 0.3133, 0.9982, 0.148], ["O", 0.1152, 0.3921, 0.2914], ["O", 0.9628, 0.3985, 0.5276], ["Y", 0.1316, 0.447, 0.4746], ["Er", 0.3352, 0.2933, 0.9687], ["O", 0.6892, 0.8931, 0.2128], ["O", 0.1741, 0.8617, 0.211], ["O", 0.3625, 0.2374, 0.7896], ["O", 0.241, 0.913, 0.6918], ["O", 0.4666, 0.637, 0.0304], ["Y", 0.8095, 0.7533, 0.2692], ["Y", 0.0611, 0.9591, 0.6316], ["O", 0.4299, 0.4274, 0.5882], ["Er", 0.7763, 0.039, 0.1076], ["O", 0.1692, 0.0271, 0.4849], ["O", 0.8767, 0.294, 0.2903], ["O", 0.6923, 0.1957, 0.0069], ["O", 0.3716, 0.3145, 0.3268], ["O", 0.8814, 0.5887, 0.3493], ["O", 0.4163, 0.5662, 0.2951], ["Y", 0.2953, 0.7213, 0.2938], ["Y", 0.2653, 0.7305, 0.6331], ["Er", 0.7981, 0.4194, 0.418], ["Er", 0.8159, 0.6011, 0.0], ["O", 0.1858, 0.5525, 0.6284], ["O", 0.5446, 0.6647, 0.6474], ["O", 0.882, 0.4904, 0.8527], ["Y", 0.0161, 0.3812, 0.9422], ["O", 0.6703, 0.6893, 0.8642], ["Y", 0.0221, 0.6251, 0.7748], ["Y", 0.7556, 0.0469, 0.6419], ["O", 0.1789, 0.1139, 0.2522], ["O", 0.937, 0.84, 0.3961], ["O", 0.6971, 0.8876, 0.7094], ["O", 0.8871, 0.6351, 0.6398], ["O", 0.4444, 0.9832, 0.7798], ["O", 0.9261, 0.7265, 0.9045], ["O", 0.6396, 0.4225, 0.7477], ["Y", 0.0686, 0.9697, 0.3314], ["Er", 0.5074, 0.238, 0.2138], ["O", 0.1626, 0.9916, 0.9853], ["O", 0.6768, 0.4526, 0.0004], ["O", 0.4192, 0.0817, 0.2907], ["Er", 0.5585, 0.2824, 0.6122], ["O", 0.193, 0.2916, 0.5698], ["O", 0.1205, 0.1141, 0.7375], ["Y", 0.0104, 0.24, 0.6295], ["O", 0.0764, 0.7683, 0.6339], ["Er", 0.2927, 0.1686, 0.4103], ["Y", 0.8043, 0.1346, 0.3856], ["O", 0.9373, 0.2182, 0.0385], ["Y", 0.029, 0.5608, 0.2211], ["O", 0.933, 0.2564, 0.8041], ["O", 0.4377, 0.8468, 0.2358], ["O", 0.6886, 0.6626, 0.1466], ["Y", 0.8062, 0.8621, 0.861], ["O", 0.4194, 0.915, 0.0055], ["O", 0.9118, 0.9542, 0.0012], ["Er", 0.2855, 0.8897, 0.8739], ["O", 0.4339, 0.388, 0.1025], ["Y", 0.5554, 0.8069, 0.0853], ["O", 0.207, 0.5996, 0.1392], ["O", 0.173, 0.3233, 0.0612], ["O", 0.6614, 0.9383, 0.9714], ["O", 0.6504, 0.1702, 0.7551], ["O", 0.6677, 0.5311, 0.4937], ["Y", 0.9829, 0.688, 0.4891], ["Er", 0.0089, 0.0891, 0.8976], ["Y", 0.7162, 0.5835, 0.6701], ["Er", 0.0523, 0.8279, 0.0417], ["O", 0.664, 0.1256, 0.2488], ["Er", 0.2889, 0.4078, 0.7077], ["O", 0.1586, 0.7458, 0.9103], ["O", 0.4252, 0.1496, 0.0523], ["O", 0.9252, 0.0626, 0.2471], ["O", 0.7196, 0.2628, 0.5112], ["Y", 0.5461, 0.5362, 0.8824], ["Er", 0.5569, 0.5264, 0.1689], ["O", 0.9216, 0.461, 0.0925], ["Y", 0.7496, 0.3096, 0.8506], ["O", 0.3764, 0.4607, 0.8715]]}, "structure_after_r2scan": {"lattice_angstrom": [[11.233, -0.018, -0.203], [-0.018, 11.556, -0.918], [-0.203, -0.918, 11.331]], "sites_fractional": [["O", 0.9787, 0.7937, 0.2121], ["Y", 0.7896, 0.342, 0.1376], ["O", 0.4262, 0.1063, 0.5113], ["O", 0.6491, 0.4144, 0.2576], ["Y", 0.0548, 0.2452, 0.2083], ["Y", 0.5618, 0.0219, 0.335], ["O", 0.9089, 0.9549, 0.7613], ["Y", 0.4957, 0.5097, 0.4681], ["O", 0.9111, 0.1233, 0.5679], ["O", 0.1833, 0.7079, 0.3649], ["Er", 0.3114, 0.0405, 0.6422], ["O", 0.1364, 0.4747, 0.8374], ["Y", 0.5473, 0.0486, 0.9017], ["O", 0.4163, 0.6766, 0.5372], ["O", 0.6721, 0.0902, 0.4935], ["Er", 0.2793, 0.605, 0.9396], ["Er", 0.5212, 0.7468, 0.6892], ["Y", 0.2914, 0.4491, 0.207], ["O", 0.3958, 0.6989, 0.8209], ["Er", 0.3193, 0.0137, 0.1266], ["O", 0.1222, 0.4347, 0.2961], ["O", 0.9065, 0.488, 0.5646], ["Y", 0.0638, 0.4335, 0.4753], ["Er", 0.3284, 0.2873, 0.9391], ["O", 0.7032, 0.9236, 0.2195], ["O", 0.2049, 0.8816, 0.1881], ["O", 0.2899, 0.2254, 0.7416], ["O", 0.2356, 0.8634, 0.6548], ["O", 0.4469, 0.6512, 0.0568], ["Y", 0.812, 0.7945, 0.294], ["Y", 0.0437, 0.9161, 0.618], ["O", 0.4242, 0.3565, 0.5583], ["Er", 0.7897, 0.0508, 0.1173], ["O", 0.1522, 0.0246, 0.5067], ["O", 0.9047, 0.3295, 0.3227], ["O", 0.6785, 0.2006, 0.0231], ["O", 0.3975, 0.3526, 0.3214], ["O", 0.8889, 0.6232, 0.3644], ["O", 0.4261, 0.5829, 0.2917], ["Y", 0.3267, 0.738, 0.2392], ["Y", 0.2264, 0.696, 0.5479], ["Er", 0.7825, 0.4695, 0.4001], ["Er", 0.8076, 0.5924, 0.004], ["O", 0.181, 0.5331, 0.6087], ["O", 0.5671, 0.5665, 0.6845], ["O", 0.8601, 0.4553, 0.8474], ["Y", 0.0245, 0.388, 0.947], ["O", 0.6671, 0.6911, 0.9194], ["Y", 0.0228, 0.6168, 0.7652], ["Y", 0.7649, 0.006, 0.6314], ["O", 0.1882, 0.1305, 0.2691], ["O", 0.8652, 0.8757, 0.4861], ["O", 0.6927, 0.8395, 0.6773], ["O", 0.834, 0.6596, 0.7319], ["O", 0.438, 0.9538, 0.7526], ["O", 0.9369, 0.7048, 0.9434], ["O", 0.6262, 0.3674, 0.7606], ["Y", 0.0873, 0.9803, 0.3221], ["Er", 0.5214, 0.2541, 0.1796], ["O", 0.1728, 0.9814, 0.9801], ["O", 0.678, 0.4468, 0.0101], ["O", 0.4314, 0.1249, 0.2616], ["Er", 0.571, 0.2365, 0.6032], ["O", 0.1616, 0.2924, 0.5332], ["O", 0.1311, 0.0559, 0.7513], ["Y", 0.0673, 0.1945, 0.6602], ["O", 0.0303, 0.7278, 0.617], ["Er", 0.3228, 0.219, 0.4104], ["Y", 0.8154, 0.1828, 0.4127], ["O", 0.9259, 0.2098, 0.0595], ["Y", 0.0427, 0.6131, 0.2444], ["O", 0.9608, 0.2321, 0.8263], ["O", 0.4557, 0.8771, 0.2341], ["O", 0.7018, 0.6746, 0.1639], ["Y", 0.8028, 0.8258, 0.8589], ["O", 0.4292, 0.9166, 0.9924], ["O", 0.9231, 0.9494, 0.0046], ["Er", 0.293, 0.8671, 0.8473], ["O", 0.4342, 0.3925, 0.0851], ["Y", 0.5732, 0.8129, 0.0707], ["O", 0.2027, 0.6028, 0.1186], ["O", 0.1763, 0.3133, 0.0532], ["O", 0.6773, 0.9411, 0.9746], ["O", 0.6532, 0.1324, 0.7535], ["O", 0.6749, 0.5986, 0.4922], ["Y", 0.8341, 0.7118, 0.5595], ["Er", 0.0148, 0.0687, 0.904], ["Y", 0.748, 0.4855, 0.6782], ["Er", 0.0633, 0.8315, 0.0401], ["O", 0.681, 0.1634, 0.2571], ["Er", 0.2858, 0.3986, 0.6822], ["O", 0.1612, 0.7358, 0.8861], ["O", 0.4184, 0.1545, 0.0169], ["O", 0.9363, 0.084, 0.2713], ["O", 0.7005, 0.3413, 0.5132], ["Y", 0.5411, 0.5372, 0.8631], ["Er", 0.5608, 0.5416, 0.1577], ["O", 0.9272, 0.4803, 0.1045], ["Y", 0.747, 0.2813, 0.8647], ["O", 0.3726, 0.4466, 0.8579]]}, "run_times": ["r²SCAN and HSE06 on the channel's crystal in our DFT code (8 atoms): 40 s on 16 vCPUs (AMD EPYC).", "melt, quench and vibrations of the glass with PET-MAD, 6 runs (100 atoms): 2,174 to 2,250 s each on 4 vCPUs (AMD EPYC).", "r²SCAN relaxation of the glass in our DFT code, 6 runs (100 atoms): 109 to 441 s each on 16 vCPUs (AMD EPYC, Intel Xeon).", "levels of the glass in our DFT code, once with HSE06 and twice with dielectric-dependent PBE0, 6 runs (100 atoms): 219 to 550 s each on 16 vCPUs (AMD EPYC, Intel Xeon).", "melt and quench of the insulator on the channel with PET-MAD, 10 runs (219 atoms): 588 to 1,283 s each on 16 vCPUs (AMD EPYC, Intel Xeon).", "r²SCAN relaxation of the stack in our DFT code, 10 runs (219 atoms): 233 to 487 s each on 16 vCPUs (AMD EPYC, Intel Xeon)."]}